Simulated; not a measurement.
{"formula": "CaV4O9", "space_group": "P4/n", "property": "phonon spectrum", "method": {"name": "harmonic phonons by finite displacements in r²SCAN+U", "program": "The DFT code for the forces and phonopy 4.13 for the interpolation, with our own scripts for the force constants and sums", "known_error": "In our tests of r²SCAN on magnetic insulators, mostly with a U, the highest optical frequency at Γ, without any longitudinal shift, was typically 1% from the measured one and at worst 35% (17 crystals), and the entropy, which lacks the spins' part, up to 22% too low (4)."}, "notes": ["The force constants are from frozen waves at 9 distinct wavevectors, on a superlattice that is at least 16 Å across.", "The LO–TO splitting is from Born charges and ε∞ found by perturbation theory with PBEsol+U, on the crystal as relaxed in PBEsol+U, with a U of 2.4 eV on V, so the longitudinal modes and the highest frequency are less sure than the rest.", "The optical frequencies at Γ are without the shift of the longitudinal modes.", "The sums over the modes are given whether or not the crystal survives to each temperature, and leave out anharmonicity, thermal expansion and the spins' part.", "An instability between the calculated wavevectors could be missed, as could a weak one to a uniform strain.", "The Debye temperature is that of a Debye spectrum with the same mean frequency, and can lie far from the usual one, which rests on the sound waves.", "The dispersion's lines are in the reciprocal axes of the conventional cell, and run from Γ up to the wave that doubles the primitive cell. A point with * is interpolated, which is least sure for the lowest branches, and can make a real mode imaginary. At ζ = 0 the longitudinal modes have their shift for that direction.", "The remaining notes are on the crystal's structure and ground state.", "r²SCAN+U can choose the wrong magnetic order, or give one to a crystal that really has none.", "A U can give moments to a compound with one d electron that really has none, as it does the metal SrVO₃, and VO₂, whose ions really pair."], "caution": "The crystal's structure or ground state is in some doubt; see the notes after the results.", "values": {"has_imaginary_modes": false, "highest_frequency_cm-1": 1075, "optical_frequencies_at_gamma_cm-1": [122, 122, 129, 129, 132, 134, 138, 139, 177, 178, 187, 187, 194, 194, 197, 209, 209, 213, 220, 228, 230, 230, 239, 255, 255, 256, 259, 264, 266, 266, 276, 286, 289, 289, 313, 328, 333, 333, 344, 344, 346, 346, 354, 377, 382, 385, 419, 419, 426, 438, 438, 447, 486, 487, 487, 489, 489, 500, 504, 533, 545, 545, 548, 565, 565, 598, 651, 656, 656, 688, 699, 701, 701, 970, 973, 973, 979, 989, 989, 989, 1024], "highest_longitudinal_frequency_at_gamma_cm-1": 1071, "frequencies_at_zone_boundary_cm-1": {"X": [65, 65, 77, 77, 127, 127, 134, 134, 145, 145, 156, 156, 172, 172, 192, 192, 207, 207, 209, 209, 218, 218, 227, 227, 237, 237, 248, 248, 263, 263, 265, 265, 279, 279, 280, 280, 288, 288, 327, 327, 337, 337, 342, 342, 364, 364, 377, 377, 391, 391, 430, 430, 439, 439, 464, 464, 479, 479, 487, 487, 526, 526, 540, 540, 559, 559, 580, 580, 643, 643, 671, 671, 698, 698, 716, 716, 970, 970, 981, 981, 985, 985, 1012, 1012], "A": [72, 72, 114, 114, 131, 131, 140, 140, 145, 145, 157, 157, 176, 176, 180, 180, 188, 188, 198, 198, 200, 200, 214, 214, 234, 234, 241, 241, 252, 252, 254, 254, 286, 286, 288, 288, 314, 314, 315, 315, 341, 341, 347, 347, 352, 352, 377, 377, 405, 405, 408, 408, 441, 441, 458, 458, 468, 468, 511, 511, 517, 517, 537, 537, 562, 562, 583, 583, 626, 626, 630, 630, 656, 656, 677, 677, 985, 985, 1004, 1004, 1019, 1019, 1030, 1030], "Z": [79, 79, 102, 107, 107, 126, 143, 143, 143, 146, 149, 149, 150, 154, 176, 176, 184, 186, 189, 205, 205, 212, 212, 223, 236, 236, 241, 241, 252, 257, 274, 274, 275, 276, 289, 299, 299, 325, 329, 329, 330, 340, 340, 350, 353, 365, 384, 388, 392, 415, 415, 425, 435, 435, 441, 486, 487, 487, 488, 488, 498, 503, 532, 545, 545, 550, 562, 562, 599, 641, 652, 652, 659, 663, 663, 681, 988, 992, 996, 996, 1002, 1002, 1040, 1072], "M": [84, 84, 103, 103, 108, 108, 119, 119, 149, 149, 165, 165, 174, 174, 198, 198, 202, 202, 212, 212, 224, 224, 229, 229, 238, 238, 243, 243, 253, 253, 263, 263, 276, 276, 285, 285, 308, 308, 318, 318, 332, 332, 332, 332, 351, 351, 378, 378, 412, 412, 414, 414, 440, 440, 462, 462, 471, 471, 511, 511, 518, 518, 539, 539, 559, 559, 584, 584, 652, 652, 669, 669, 702, 702, 703, 703, 970, 970, 972, 972, 1001, 1001, 1004, 1004], "R": [84, 84, 111, 111, 122, 122, 138, 138, 145, 145, 158, 158, 162, 162, 179, 179, 184, 184, 192, 192, 202, 202, 218, 218, 234, 234, 247, 247, 252, 252, 269, 269, 276, 276, 291, 291, 298, 298, 328, 328, 338, 338, 348, 348, 367, 367, 377, 377, 392, 392, 425, 425, 436, 436, 461, 461, 479, 479, 485, 485, 526, 526, 539, 539, 557, 557, 579, 579, 608, 608, 642, 642, 661, 661, 677, 677, 987, 987, 998, 998, 1012, 1012, 1043, 1043]}, "dispersion_cm-1": {"(ζ, 0, 0)": {"ζ = 0": [0, 0, 0, 122, 123, 129, 129, 132, 134, 138, 139, 177, 178, 187, 187, 194, 194, 197, 209, 213, 215, 220, 228, 230, 230, 239, 255, 255, 256, 259, 264, 266, 275, 276, 286, 289, 289, 313, 328, 333, 336, 344, 344, 346, 346, 354, 377, 382, 385, 419, 419, 426, 438, 439, 447, 486, 487, 489, 489, 491, 500, 504, 533, 545, 548, 565, 565, 598, 647, 651, 656, 688, 699, 701, 701, 711, 970, 973, 979, 980, 989, 989, 989, 1024], "ζ = 1/4*": [32, 40, 72, 101, 109, 126, 127, 141, 142, 144, 148, 169, 178, 180, 189, 196, 197, 202, 207, 212, 221, 221, 223, 228, 231, 244, 247, 250, 255, 263, 265, 268, 274, 276, 286, 287, 302, 302, 307, 331, 333, 342, 343, 349, 357, 364, 371, 381, 382, 410, 423, 428, 439, 440, 456, 472, 482, 483, 484, 497, 510, 516, 541, 546, 548, 561, 571, 592, 647, 647, 660, 684, 691, 702, 711, 714, 969, 975, 977, 982, 984, 988, 1000, 1020], "ζ = 1/2": [65, 65, 77, 77, 127, 127, 134, 134, 145, 145, 156, 156, 172, 172, 192, 192, 207, 207, 209, 209, 218, 218, 227, 227, 237, 237, 248, 248, 263, 263, 265, 265, 279, 279, 280, 280, 288, 288, 327, 327, 337, 337, 342, 342, 364, 364, 377, 377, 391, 391, 430, 430, 439, 439, 464, 464, 479, 479, 487, 487, 526, 526, 540, 540, 559, 559, 580, 580, 643, 643, 671, 671, 698, 698, 716, 716, 970, 970, 981, 981, 985, 985, 1012, 1012]}, "(ζ, ζ, 0)": {"ζ = 0": [0, 0, 0, 122, 123, 129, 129, 132, 134, 138, 139, 177, 178, 187, 187, 194, 194, 197, 209, 213, 215, 220, 228, 230, 230, 239, 255, 255, 256, 259, 264, 266, 275, 276, 286, 289, 289, 313, 328, 333, 336, 344, 344, 346, 346, 354, 377, 382, 385, 419, 419, 426, 438, 439, 447, 486, 487, 489, 489, 491, 500, 504, 533, 545, 548, 565, 565, 598, 647, 651, 656, 688, 699, 701, 701, 711, 970, 973, 979, 980, 989, 989, 989, 1024], "ζ = 1/4*": [46, 60, 90, 104, 106, 113, 129, 141, 141, 144, 151, 165, 178, 180, 191, 196, 201, 206, 207, 211, 220, 223, 225, 227, 230, 236, 250, 250, 252, 261, 267, 271, 272, 273, 283, 296, 300, 305, 306, 321, 333, 337, 345, 348, 351, 362, 377, 382, 384, 408, 419, 429, 440, 449, 456, 459, 470, 489, 496, 499, 513, 517, 541, 546, 554, 558, 577, 587, 646, 654, 659, 680, 691, 698, 712, 714, 969, 973, 973, 978, 987, 996, 999, 1017], "ζ = 1/2": [84, 84, 103, 103, 108, 108, 119, 119, 149, 149, 165, 165, 174, 174, 198, 198, 202, 202, 212, 212, 224, 224, 229, 229, 238, 238, 243, 243, 253, 253, 263, 263, 276, 276, 285, 285, 308, 308, 318, 318, 332, 332, 332, 332, 351, 351, 378, 378, 412, 412, 414, 414, 440, 440, 462, 462, 471, 471, 511, 511, 518, 518, 539, 539, 559, 559, 584, 584, 652, 652, 669, 669, 702, 702, 703, 703, 970, 970, 972, 972, 1001, 1001, 1004, 1004]}, "(0, 0, ζ)": {"ζ = 0": [0, 0, 0, 122, 122, 129, 129, 132, 135, 138, 139, 177, 178, 187, 187, 194, 194, 197, 209, 209, 220, 228, 230, 230, 238, 245, 255, 255, 256, 259, 264, 266, 266, 276, 286, 289, 289, 315, 328, 333, 333, 344, 344, 346, 346, 354, 377, 382, 385, 419, 419, 426, 438, 438, 447, 486, 487, 487, 489, 489, 504, 523, 533, 545, 545, 551, 565, 565, 598, 651, 656, 656, 688, 699, 701, 701, 970, 973, 973, 979, 989, 989, 1024, 1071], "ζ = 1/4": [52, 52, 63, 112, 112, 134, 135, 138, 138, 145, 148, 158, 171, 171, 180, 181, 181, 191, 201, 208, 208, 223, 234, 235, 235, 236, 246, 249, 249, 261, 267, 268, 268, 281, 286, 296, 296, 320, 329, 331, 331, 342, 342, 348, 348, 362, 377, 387, 389, 417, 417, 424, 437, 437, 445, 486, 487, 487, 489, 489, 503, 513, 533, 545, 545, 550, 563, 563, 599, 646, 652, 652, 675, 681, 681, 687, 980, 985, 987, 987, 995, 995, 1032, 1075], "ζ = 1/2": [79, 79, 102, 107, 107, 126, 143, 143, 143, 146, 149, 149, 150, 154, 176, 176, 184, 186, 189, 205, 205, 212, 212, 223, 236, 236, 241, 241, 252, 257, 274, 274, 275, 276, 289, 299, 299, 325, 329, 329, 330, 340, 340, 350, 353, 365, 384, 388, 392, 415, 415, 425, 435, 435, 441, 486, 487, 487, 488, 488, 498, 503, 532, 545, 545, 550, 562, 562, 599, 641, 652, 652, 659, 663, 663, 681, 988, 992, 996, 996, 1002, 1002, 1040, 1072]}}, "density_of_states": {"bin_width_cm-1": 100, "percent_of_modes": [4, 18, 22, 15, 12, 10, 9, 1, 0, 6, 4]}, "mean_frequency_cm-1": 406, "mean_frequency_by_element_cm-1": {"Ca": 211, "V": 359, "O": 449}, "debye_temperature_of_the_mean_frequency_K": 779, "widest_gap_cm-1": 250, "branch_groups": [{"branches": 76, "range_cm-1": [0, 718], "kinetic_energy_percent": {"O": 63, "V": 29}}, {"branches": 8, "range_cm-1": [968, 1075], "kinetic_energy_percent": {"O": 75, "V": 25}}], "zero_point_energy_meV_per_atom": 75.5, "vibrational_free_energy_meV_per_atom": {"50 K": 75, "100 K": 74, "200 K": 67, "298 K": 52, "600 K": -26, "1000 K": -185}, "vibrational_entropy_J_per_K_mol_atoms": {"50 K": 0.8, "100 K": 3.7, "200 K": 10.9, "298 K": 17.4, "600 K": 31.8, "1000 K": 43.7}, "isochoric_heat_capacity_J_per_K_mol_atoms": {"50 K": 2.0, "100 K": 6.9, "200 K": 14.1, "298 K": 18.1, "600 K": 22.6, "1000 K": 24.0}, "isochoric_specific_heat_at_298_K_J_per_g_K": 0.653, "mean_on_site_force_constant_N_per_m": {"Ca": 117, "V": 566, "O": 252}, "rms_displacement_along_one_axis_at_298_K_Å": {"Ca": 0.083, "V": 0.071, "O": 0.093}, "rms_displacement_along_one_axis_at_0_K_Å": {"Ca": 0.048, "V": 0.038, "O": 0.059}, "rms_displacement_by_axis_at_298_K_Å": {"Ca": {"c": 0.085, "perpendicular to c": 0.082}, "V": {"c": 0.085, "perpendicular to c": 0.062}, "O": {"c": 0.097, "perpendicular to c": 0.09}}}, "structure": {"origin_choice": 2, "cell": {"a": 8.302, "c": 5.012}, "sites": [["Ca", "2c", 0.25, 0.25, 0.3363], ["V", "8g", 0.0366, 0.6589, 0.1304], ["O", "2a", 0.25, 0.75, 0], ["O", "8g", 0.0005, 0.3225, 0.5557], ["O", "8g", 0.0435, 0.1431, 0.0338]], "relaxed_in": "r²SCAN+U (U = 1 eV on V)", "starting_structure": "a measured one from the Crystallography Open Database"}, "ground_state": {"method": "r²SCAN+U", "program": "dft", "energy_above_hull_meV_per_atom": 8, "magnetic_order": "antiferromagnetic", "kind_of_order_is_decided_in_this_method": false}, "notes_on_the_results": {"notes": ["The zone's boundary is listed only where a wave doubles the cell. The softest mode there has 53% of its kinetic energy on V and 38% on O, and moves the atoms mostly along c.", "The forces are those of its calculated antiferromagnetic order at 0 K.", "The remaining notes are on the crystal's structure and ground state.", "Learned potentials relaxed some other structures of this formula and put them higher, and DFT didn't calculate them, so one may still be lower.", "The magnetic order is undecided, since the lowest states are too close to rank with confidence."]}, "run_times": {"this_property": ["r²SCAN+U single point, 141 runs (spin-polarised): from 24 s (56 atoms, 32 k-points) to 5.8 min (112 atoms, 16 k-points) on 16 vCPUs (AMD EPYC), summing to 5.5 h.", "PBEsol+U single point, 3 runs (56 atoms, spin-polarised): from 10 s (3×3×3 k-mesh) to 26 s (64 k-points) on 16 vCPUs (AMD EPYC), summing to 49 s.", "PBEsol+U search for the lowest filling of the orbitals (56 atoms, 4 k-points, spin-polarised, light settings): 19 s on 4 vCPUs (AMD EPYC).", "PBEsol+U relaxation (56 atoms, 3×3×3 k-mesh, spin-polarised, 6 steps): 26 s on 16 vCPUs (AMD EPYC).", "PBEsol+U single point with band energies, 2 runs (56 atoms, 64 k-points, spin-polarised): 30 s (bands at 11 k-points) and 64 s (bands at 29 k-points) on 16 vCPUs (AMD EPYC).", "PBEsol+U DFPT permittivity and Born charges with their ground state (56 atoms, 36 k-points, 144-point k-mesh for the field's response in a reduced basis, spin-polarised): 13 min on 32 vCPUs (AMD EPYC).", "phonopy, phonon spectrum and thermal properties from given force constants (28 atoms): 12 s on 4 vCPUs (Intel Xeon).", "phonopy, phonon density of states from given force constants (28 atoms): 3 s on 4 vCPUs (Intel Xeon).", "phonopy, phonon dispersion from given force constants (28 atoms): 2 s on 4 vCPUs (Intel Xeon).", "Together these used 96 vCPU-hours."]}}